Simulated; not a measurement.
{"formula": "YAlGe", "space_group": "P-6m2", "property": "Bader charges", "method": {"name": "r²SCAN, with Bader's analysis of the density", "program": "our DFT code", "known_error": "In our tests on over 100 crystals, our DFT code's and VASP's mean charges of an element differed by 0.01 e in the median, and by about 0.3 e at most, in perchlorates, where our DFT code's match a calculation with all the electrons."}, "notes": ["A Bader charge is not an oxidation state: in a salt it's usually smaller, and in an alloy it also counts how the atoms share the space.", "Our own script averages the atoms' charges, and gives any maximum of the density on a bond between two like atoms of a non-metal or metalloid to those atoms.", "Electrons between the atoms, as in an electride, count as an atom's unless the density has a maximum there."], "values": {"mean_charges_e": {"Y": 1.54, "Al": 1.0, "Ge": -2.54}, "mean_basin_volumes_Å3": {"Y": 16.8, "Al": 13.3, "Ge": 31.9}}, "structure": {"cell": {"a": 4.208, "c": 4.047}, "sites": [["Y", "1a", 0, 0, 0], ["Al", "1d", "1/3", "2/3", 0.5], ["Ge", "1f", "2/3", "1/3", 0.5]], "relaxed_in": "r²SCAN", "starting_structure": "a calculated one from the Alexandria database"}, "ground_state": {"method": "r²SCAN", "program": "our DFT code", "energy_above_hull_meV_per_atom": 45, "magnetic_order": "none"}, "notes_on_the_results": {"notes": ["The remaining notes are on the crystal's structure and ground state.", "The crystal lies 45 meV per atom above another structure of this formula, a measured one (COD 9007848) in space group Cmcm."]}, "run_times": {"this_property": ["Our DFT code, r²SCAN single point with Bader charges (3 atoms, 4,352 k-points): 19 s on 4 vCPUs (Intel Xeon)."]}}